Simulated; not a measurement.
{"formula": "Tl2GeI2Cl2", "space_group": "I4/mmm", "property": "relaxed structure and formation energy", "method": {"name": "r²SCAN+rVV10", "program": "our DFT code"}, "notes": ["A learned potential took the relaxation's first steps, and DFT finished it. No distortion of lower symmetry was looked for, except any that an order of spins or orbitals brings, so the crystal may be unstable against one.", "The values with spin–orbit coupling rest on a further run, with no atom moved. All the others leave it out. In our tests on six compounds, our DFT code and VASP differed by 0.01 eV per atom on average in the coupling's effect on the formation energy.", "The hull is built from a list of measured and predicted phases of these elements, in the same method. Most of those were relaxed by a learned potential and then loosely by DFT, which in a few left the potential's cell as it was.", "Without spin–orbit coupling, which lowers free atoms of Tl, Pb, Bi and Po, the cohesive energy is too high.", "Our list of phases has no other structure of this formula, so none was compared.", "Without spin–orbit coupling, the gap in r²SCAN+rVV10 of a halide of Tl or Pb is typically about 10% too narrow."], "structure": {"cell": {"a": 5.139, "c": 17.47}, "sites": [["Tl", "4e", 0, 0, 0.3678], ["Ge", "2a", 0, 0, 0], ["I", "4e", 0, 0, 0.1713], ["Cl", "4c", 0, 0.5, 0]], "relaxed_in": "r²SCAN+rVV10", "before_relaxation": {"source": "a calculated one from the Open Quantum Materials Database", "space_group": "I4/mmm", "cell": {"a": 5.224, "c": 17.866}, "sites": [["Tl", "4e", 0, 0, 0.3644], ["Ge", "2a", 0, 0, 0], ["I", "4e", 0, 0, 0.1693], ["Cl", "4c", 0, 0.5, 0]]}}, "values": {"formation_energy_eV_per_atom": -0.833, "energy_above_hull_meV_per_atom": 17, "cohesive_energy_eV_per_atom": 2.88, "band_gap_eV": 1.51, "gap_is_direct": true, "least_direct_gap_eV": 1.51, "density_g_per_cm3": 5.8, "volume_Å3_per_atom": 32.96, "magnetic_order": "none", "formation_energy_with_spin_orbit_eV_per_atom": -0.777, "band_gap_with_spin_orbit_eV": 1.46, "least_direct_gap_with_spin_orbit_eV": 1.46, "dimensions_of_bonding": 3, "is_polar": false, "nearest_neighbours_Å": {"Ge–Cl": 2.57, "Ge–I": 2.99, "Tl–I": 3.43}, "neighbours": {"Tl": "5 I (1 at 3.43 and 4 at 3.70 Å)", "Ge": "4 Cl at 2.57 Å and 2 I at 2.99 Å [GeCl₄I₂ octahedron]", "I": "1 Ge at 2.99 Å and 5 Tl (1 at 3.43 and 4 at 3.70 Å)", "Cl": "2 Ge at 2.57 Å (180° apart)"}, "shortest_distances_of_other_pairs_Å": {"Tl–Cl": 3.46}, "lowest_mixture_of_other_formulas": [{"formula": "Tl4GeI6", "space_group": "P4/mnc", "share_of_atoms": 0.524, "formation_energy_eV_per_atom": -0.622, "structure_is_from": "the Materials Project"}, {"formula": "TlGeCl3", "space_group": "P2_1/m", "share_of_atoms": 0.476, "formation_energy_eV_per_atom": -1.101, "structure_is_from": "Alexandria"}], "energy_above_that_mixture_meV_per_atom": 17}, "notes_on_the_results": {"notes": ["Through its 5 I, Tl shares edges with 8 Tl, and corners with 4 Tl (Tl–I–Tl 159°) and 5 Ge. Through its 2 I and 4 Cl, Ge shares corners with 10 Tl and 4 Ge (Ge–Cl–Ge 180°).", "The formation energy is relative to hcp Tl, diamond Ge, solid I₂ and Cl₂ molecules.", "No moments survive from a start with parallel spins.", "The band gap is direct, at the zone-boundary point k = (0.5, 0.5, 0). Here k is in the reciprocal axes of the conventional cell."], "on_the_method": {"known_error": "On compounds with a large volume per atom in our tests, it missed measured formation enthalpies by 0.06 eV per atom and volumes by 1.7% on average. Its competing phases and elements may have used any of our builds. Put on one zero, their energies agreed within 0.13 meV per atom in nine of ten, but about one magnetic run in fifty ended in another state."}}, "run_times": {"relaxation_and_ground_state": ["The learned potential PET-MAD, first guess at the structure, which DFT may not use (7 atoms): 12 s on 4 vCPUs (AMD EPYC).", "Our DFT code, r²SCAN+rVV10 single point, 2 runs (7 atoms): 6 s (32 k-points) and 9 s (75 k-points, spin-polarised) on 4 vCPUs.", "Our DFT code, r²SCAN+rVV10 relaxation (7 atoms, 75 k-points, 5 steps): 15 s on 4 vCPUs (Intel Xeon).", "Our DFT code, r²SCAN+rVV10 relaxation (7 atoms, 200 k-points, 5 steps): 9 s on 16 vCPUs (Intel Xeon).", "Our DFT code, r²SCAN+rVV10 single point with band energies, 2 runs (7 atoms, 75 k-points): 10 s (bands at 50 k-points) and 10 s (bands at 15 k-points) on 4 vCPUs (Intel Xeon).", "Our DFT code, r²SCAN+rVV10+SOC single point with band energies (7 atoms, 32 k-points, bands at 7 k-points): 12 s on 4 vCPUs (Intel Xeon).", "Together these used 7.3 vCPU-minutes."]}}